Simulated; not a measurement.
{"material": "P4₂/mnm RuO₂(100) on P6₃/mmc AlTi₄N₃(0001)", "family": "joints between two conductors", "design": {"substrate": "AlTi4N3", "film": "RuO2", "fit": 1}, "method": "One abrupt interface between two stoichiometric slabs in vacuum, at 0 K, with the film strained to the substrate. Indices are on the axes of each space group's standard setting. Each crystal was relaxed beforehand in r²SCAN+rVV10 in VASP. The learned potential PET-MAD ranked its faces and endings, and with D3 chose the arrangement, and but for magnetic metals and some other magnets set the film's thinning and inner displacements and each slab's far face, which DFT holds as they are. r²SCAN+rVV10 in our DFT code (PAW, 480 eV, dipole correction) relaxed up to 6 Å on each side of the interface, and the same atoms of each slab alone, for up to three pairs of endings. The values are those of the pair with the highest work of separation less the cost of its two cuts, which is the potential's less what the bare slabs gain in DFT.", "check_against_measurements": {"summary": "The works were compared with published values for 30 pairs. The 6 pairs of solid elements, whose values rest on estimated surface energies, were 0.27 J/m² off (root mean square), but the 24 of a metal on a carbide, nitride or boride, mostly measured as liquid drops and then raised by 28% (the median by which the solid metals' calculated surface energies exceed their liquids' measured surface tensions), were 1.3 J/m² too high on average, and their differences hardly beat predicting none (1.15 against 1.26 J/m²). The work functions of 41 faces, nearly all of elements, were 0.31 eV off, and 0.11 eV too low on average. Works between other compounds, and the distance, are unchecked. About a fifth of the library was added after this comparison: most of its magnets, ordered alloys and semimetals, every crystal of over 24 atoms, and those with Pr, Nd or a noble gas.", "properties": {"work of separation": {"bar": "missed, with an error in a change of 1.18 J/m², against a bar of 0.45 and 1.44 for predicting no change", "least_change_taken_as_resolved": "1.45 J/m²"}, "contact potential": {"bar": "missed, with an error in a change of 0.41 eV, against a bar of 0.30 and 0.82 for predicting no change", "least_change_taken_as_resolved": "0.45 eV"}}}, "warnings": ["Nothing tests how far the two crystals would react in time, or whether this interface could be grown. Other faces, endings or oxygen contents can give very different values."], "caution": "Some of these results are doubtful; see the notes after them.", "substrate": {"formula": "AlTi4N3", "space_group": "P6_3/mmc", "lattice_lengths_A": [2.978, 2.978, 23.392], "face": "(0001)", "cells_in_the_ending": 1, "outer_planes_before_relaxing": "Ti, N at 1.2 Å, Ti at 2.4 Å", "on_the_relaxed_bare_face": "each element's outermost atom lies at a depth of 0.0 Å for Ti, 1.1 Å for N and 9.4 Å for Al", "bare_work_function_eV": 4.89}, "film": {"formula": "RuO2", "space_group": "P4_2/mnm", "lattice_lengths_A": [4.469, 4.469, 3.11], "face": "(100)", "cells_in_the_ending": 1, "outer_planes_before_relaxing": "O, Ru at 0.9 Å, O at 1.7 Å, O at 2.2 Å", "on_the_relaxed_bare_face": "each element's outermost atom lies at a depth of 0.0 Å for O and 1.0 Å for Ru", "note": "The lattice lengths are the unstrained crystal's, and the bare levels the strained film's.", "bare_work_function_eV": 5.8}, "fit": "6 cells of RuO₂(100) on 11 of AlTi₄N₃(0001), with [01-2] along [5-4-10], in 84.5 Å² and 196 atoms; the film is strained by +3.6% and −2.1% in the plane and −1.1% along its normal", "values": {"work_of_separation_J_per_m2": 5.96, "shortest_distance_across_A": 1.9, "contact_potential_eV": 0.91}, "standard_errors": {}, "definitions": {"work_of_separation_J_per_m2": "The energy to part the interface into two relaxed slabs, with the film still strained.", "shortest_distance_across_A": "The shortest distance between an atom of the substrate and one of the film.", "contact_potential_eV": "The film's work function less the substrate's, on the bare faces that join."}, "search": ["the learned potential PET-MAD, with D3's dispersion, relaxed 32 placings of 2 pairs of endings, and has a work of separation of 6.22 J/m² for this one", "AlTi₄N₃ ends, before relaxing and in one cell of its face, in Ti, N at 1.2 Å, Ti at 2.4 Å", "RuO₂ ends, before relaxing and in one cell of its face, in O, Ru at 0.9 Å, O at 1.7 Å, O at 2.2 Å"], "other_endings": [], "bonding": "shortest distance across 1.90 Å (O–Ti, the film's atom first); contacts within 1.17 times their covalent radii and 0.7 Å of both atoms' shortest: O–Ti 22.5 per nm² at 1.90–2.22 Å, Ru–Ti 9.5 per nm² at 2.40–2.67 Å", "structure": {"cell_A": [[-1.489, 7.738, 0.0], [-10.425, -2.579, 0.0], [0.0, 0.0, 38.4]], "symbols": "Al Ti N Ti N Ti N Ti Al Ti N Ti N Ti N Ti Al Ti N Ti N Ti N Ti Al Ti N Ti N Ti N Ti Al Ti N Ti N Ti N Ti Al Ti N Ti N Ti N Ti Al Ti N Ti N Ti N Ti Al Ti N Ti N Ti N Ti Al Ti N Ti N Ti N Ti Al Ti N Ti N Ti N Ti Al Ti N Ti N Ti N Ti O Ru O O Ru O O Ru O O Ru O O Ru O O Ru O O Ru O O Ru O O Ru O O Ru O O Ru O O Ru O O Ru O O Ru O O Ru O O Ru O O Ru O O Ru O O Ru O O Ru O O Ru O O Ru O O Ru O O Ru O O Ru O O Ru O O Ru O O Ru O O Ru O O Ru O O Ru O O Ru O O Ru O O Ru O O Ru O O Ru O", "substrate_atoms": 88, "positions_from_the_learned_potential_A": [[-7.45, 0.86, 7.41], [-8.94, -0.0, 9.63], [-8.94, 1.72, 10.79], [-7.45, 0.86, 11.98], [-8.94, -0.02, 13.2], [-8.94, 1.71, 14.41], [-7.45, 0.82, 15.63], [-9.0, 0.01, 16.95], [-8.94, 3.43, 7.41], [-10.43, 2.58, 9.63], [-10.43, 4.3, 10.79], [-8.94, 3.44, 11.98], [-10.43, 2.57, 13.19], [-10.42, 4.29, 14.42], [-8.98, 3.41, 15.62], [-10.44, 2.51, 16.83], [-4.47, 0.86, 7.41], [-5.96, -0.0, 9.63], [-5.96, 1.72, 10.79], [-4.47, 0.86, 11.98], [-5.95, -0.01, 13.23], [-5.94, 1.72, 14.44], [-4.45, 0.88, 15.72], [-5.91, -0.0, 17.05], [-5.96, 3.43, 7.41], [-7.45, 2.58, 9.63], [-7.45, 4.3, 10.79], [-5.96, 3.44, 11.98], [-7.44, 2.58, 13.21], [-7.45, 4.31, 14.46], [-5.96, 3.49, 15.67], [-7.46, 2.55, 16.71], [-7.45, 6.01, 7.41], [-8.94, 5.16, 9.63], [-7.45, -0.86, 10.79], [-7.45, 6.02, 11.98], [-8.93, 5.16, 13.2], [-7.45, -0.86, 14.46], [-7.44, 6.02, 15.71], [-8.99, 5.19, 16.86], [-1.49, 0.86, 7.41], [-2.98, -0.0, 9.63], [-2.98, 1.72, 10.79], [-1.5, 0.86, 11.98], [-2.99, -0.0, 13.23], [-2.98, 1.71, 14.45], [-1.49, 0.83, 15.68], [-2.99, 0.02, 17.0], [-2.98, 3.43, 7.41], [-4.47, 2.58, 9.63], [-4.47, 4.3, 10.79], [-2.99, 3.44, 11.98], [-4.46, 2.59, 13.22], [-4.48, 4.34, 14.5], [-2.98, 3.47, 15.66], [-4.45, 2.65, 16.9], [-4.47, 6.01, 7.41], [-5.96, 5.16, 9.63], [-4.47, -0.86, 10.79], [-4.47, 6.02, 11.98], [-5.96, 5.17, 13.23], [-4.46, -0.86, 14.53], [-4.48, 6.03, 15.74], [-6.08, 5.15, 17.12], [-8.94, -1.72, 7.41], [-1.49, 7.74, 9.63], [-10.43, -0.86, 10.79], [-8.94, -1.72, 11.98], [-1.5, 7.73, 13.21], [-10.43, -0.89, 14.44], [-8.96, -1.72, 15.64], [-11.85, 5.08, 16.87], [-10.43, 0.86, 7.41], [-1.49, 2.58, 9.63], [-1.49, 4.3, 10.79], [-10.43, 0.86, 11.98], [-1.49, 2.57, 13.2], [-1.51, 4.28, 14.42], [-10.41, 0.85, 15.56], [-1.46, 2.56, 16.81], [-1.49, 6.01, 7.41], [-2.98, 5.16, 9.63], [-2.98, 6.88, 10.79], [-1.5, 6.02, 11.98], [-2.99, 5.16, 13.22], [-3.01, 6.88, 14.47], [-1.48, 5.99, 15.54], [-2.92, 5.22, 16.9], [-6.27, -1.29, 30.99], [-7.03, 4.97, 30.05], [-8.81, 5.32, 29.2], [-6.18, 5.99, 28.72], [-5.22, -0.04, 27.83], [-7.98, 3.83, 26.96], [-6.12, -1.11, 26.49], [-7.08, 4.91, 25.62], [-8.77, 5.34, 24.74], [-6.17, 5.99, 24.29], [-5.22, -0.06, 23.4], [-7.98, 3.86, 22.53], [-6.07, -1.14, 21.98], [-7.12, 4.82, 21.13], [-8.83, 5.33, 20.21], [-6.18, 5.37, 19.17], [-4.59, -0.45, 19.04], [-7.75, 4.09, 17.9], [-1.06, -0.0, 30.99], [-1.81, 6.26, 30.05], [-3.59, 6.61, 29.2], [-11.39, 4.7, 28.72], [-10.43, -1.33, 27.83], [-2.77, 5.12, 26.96], [-0.91, 0.18, 26.49], [-1.87, 6.2, 25.62], [-3.56, 6.63, 24.74], [-11.38, 4.7, 24.29], [-10.41, -1.32, 23.42], [-2.79, 5.09, 22.56], [-0.94, 0.17, 22.16], [-1.89, 6.21, 21.29], [-3.55, 6.67, 20.34], [-11.51, 4.87, 20.0], [-10.39, -1.28, 19.01], [-1.25, 5.99, 17.98], [-5.52, 4.3, 30.99], [-4.79, 2.82, 30.05], [-6.57, 3.17, 29.2], [-3.94, 3.84, 28.72], [-4.47, 5.55, 27.83], [-5.75, 1.68, 26.96], [-5.38, 4.47, 26.49], [-4.84, 2.76, 25.62], [-6.54, 3.19, 24.74], [-3.94, 3.84, 24.29], [-4.49, 5.54, 23.4], [-5.76, 1.63, 22.55], [-5.4, 4.45, 22.03], [-4.88, 2.68, 21.21], [-6.6, 3.1, 20.39], [-4.0, 3.66, 19.8], [-4.2, 5.43, 19.04], [-5.9, 1.84, 17.87], [-10.74, 3.01, 30.99], [-10.01, 1.53, 30.05], [-1.36, 4.46, 29.2], [-9.15, 2.55, 28.72], [-9.69, 4.26, 27.83], [-10.96, 0.39, 26.96], [-10.59, 3.18, 26.49], [-10.06, 1.47, 25.62], [-1.33, 4.48, 24.74], [-9.15, 2.55, 24.29], [-9.68, 4.28, 23.41], [-10.96, 0.37, 22.54], [-10.6, 3.18, 22.12], [-10.08, 1.48, 21.22], [-1.38, 4.51, 20.36], [-9.26, 2.55, 19.85], [-10.01, 4.3, 19.04], [-10.58, 0.71, 18.07], [-3.29, 2.15, 30.99], [-2.56, 0.67, 30.05], [-4.34, 1.02, 29.2], [-1.71, 1.69, 28.72], [-2.24, 3.4, 27.83], [-3.51, -0.47, 26.96], [-3.14, 2.32, 26.49], [-2.61, 0.61, 25.62], [-4.31, 1.04, 24.74], [-1.7, 1.69, 24.29], [-2.24, 3.39, 23.42], [-3.52, -0.48, 22.52], [-3.16, 2.32, 22.09], [-2.59, 0.63, 21.22], [-4.28, 1.01, 20.23], [-1.62, 1.72, 19.95], [-2.25, 3.39, 19.08], [-3.01, 1.83, 17.85], [-8.5, 0.86, 30.99], [-7.77, -0.62, 30.05], [-9.55, -0.27, 29.2], [-6.92, 0.4, 28.72], [-7.45, 2.11, 27.83], [-8.72, -1.76, 26.96], [-8.35, 1.03, 26.49], [-7.82, -0.68, 25.62], [-9.52, -0.25, 24.74], [-6.92, 0.4, 24.29], [-7.45, 2.11, 23.41], [-8.7, -1.74, 22.51], [-8.35, 1.04, 22.06], [-7.78, -0.65, 21.14], [-9.45, -0.2, 20.31], [-6.94, 0.43, 19.82], [-7.58, 2.08, 19.1], [-7.48, -0.86, 17.76]], "relaxed_positions_A": [[-7.45, 0.86, 7.41], [-8.94, -0.0, 9.63], [-8.94, 1.72, 10.79], [-7.45, 0.86, 11.98], [-8.94, -0.01, 13.21], [-8.96, 1.72, 14.42], [-7.45, 0.85, 15.65], [-9.03, -0.02, 16.98], [-8.94, 3.43, 7.41], [-10.43, 2.58, 9.63], [-10.43, 4.3, 10.79], [-8.94, 3.44, 11.98], [-10.43, 2.59, 13.2], [-10.41, 4.28, 14.45], [-8.97, 3.42, 15.64], [-10.44, 2.51, 16.83], [-4.47, 0.86, 7.41], [-5.96, -0.0, 9.63], [-5.96, 1.72, 10.79], [-4.47, 0.86, 11.98], [-5.95, -0.0, 13.23], [-5.95, 1.73, 14.44], [-4.46, 0.89, 15.72], [-5.91, -0.01, 17.02], [-5.96, 3.43, 7.41], [-7.45, 2.58, 9.63], [-7.45, 4.3, 10.79], [-5.96, 3.44, 11.98], [-7.45, 2.59, 13.22], [-7.44, 4.32, 14.49], [-5.97, 3.5, 15.7], [-7.44, 2.56, 16.75], [-7.45, 6.01, 7.41], [-8.94, 5.16, 9.63], [-7.45, -0.86, 10.79], [-7.45, 6.02, 11.98], [-8.94, 5.17, 13.22], [-7.46, -0.81, 14.48], [-7.44, 6.01, 15.74], [-9.0, 5.21, 16.91], [-1.49, 0.86, 7.41], [-2.98, -0.0, 9.63], [-2.98, 1.72, 10.79], [-1.5, 0.86, 11.98], [-2.99, 0.0, 13.23], [-2.97, 1.72, 14.47], [-1.48, 0.83, 15.69], [-3.02, 0.02, 17.01], [-2.98, 3.43, 7.41], [-4.47, 2.58, 9.63], [-4.47, 4.3, 10.79], [-2.99, 3.44, 11.98], [-4.47, 2.59, 13.23], [-4.48, 4.34, 14.5], [-2.97, 3.47, 15.68], [-4.47, 2.64, 16.88], [-4.47, 6.01, 7.41], [-5.96, 5.16, 9.63], [-4.47, -0.86, 10.79], [-4.47, 6.02, 11.98], [-5.96, 5.17, 13.23], [-4.46, -0.85, 14.53], [-4.49, 6.02, 15.76], [-6.03, 5.18, 17.13], [-8.94, -1.72, 7.41], [-1.49, 7.74, 9.63], [-10.43, -0.86, 10.79], [-8.94, -1.72, 11.98], [-1.5, 7.74, 13.22], [-10.43, -0.88, 14.47], [-8.96, -1.71, 15.67], [-11.86, 5.07, 16.85], [-10.43, 0.86, 7.41], [-1.49, 2.58, 9.63], [-1.49, 4.3, 10.79], [-10.43, 0.86, 11.98], [-1.49, 2.58, 13.21], [-1.52, 4.29, 14.45], [-10.41, 0.85, 15.57], [-1.48, 2.55, 16.83], [-1.49, 6.01, 7.41], [-2.98, 5.16, 9.63], [-2.98, 6.88, 10.79], [-1.5, 6.02, 11.98], [-3.0, 5.16, 13.22], [-3.0, 6.88, 14.48], [-1.47, 5.99, 15.55], [-2.92, 5.2, 16.9], [-6.28, -1.3, 31.01], [-7.04, 4.95, 30.07], [-8.82, 5.3, 29.22], [-6.19, 5.98, 28.74], [-5.23, -0.05, 27.85], [-7.99, 3.81, 26.98], [-6.13, -1.13, 26.51], [-7.09, 4.9, 25.64], [-8.78, 5.33, 24.76], [-6.18, 5.98, 24.31], [-5.22, -0.06, 23.42], [-7.98, 3.84, 22.54], [-6.07, -1.14, 22.02], [-7.12, 4.83, 21.15], [-8.83, 5.33, 20.22], [-6.17, 5.43, 19.17], [-4.58, -0.4, 18.98], [-7.79, 4.09, 17.95], [-1.07, -0.01, 31.01], [-1.82, 6.24, 30.07], [-3.6, 6.59, 29.22], [-11.4, 4.69, 28.74], [-10.44, -1.34, 27.85], [-2.78, 5.1, 26.98], [-0.92, 0.16, 26.51], [-1.88, 6.19, 25.64], [-3.57, 6.62, 24.76], [-11.39, 4.69, 24.31], [-10.42, -1.33, 23.44], [-2.79, 5.08, 22.57], [-0.93, 0.15, 22.18], [-1.9, 6.18, 21.31], [-3.58, 6.67, 20.41], [-11.55, 4.82, 19.98], [-10.41, -1.3, 19.02], [-1.27, 5.97, 17.97], [-5.53, 4.28, 31.01], [-4.8, 2.8, 30.07], [-6.58, 3.15, 29.22], [-3.95, 3.83, 28.74], [-4.48, 5.54, 27.85], [-5.76, 1.66, 26.98], [-5.39, 4.46, 26.51], [-4.85, 2.75, 25.64], [-6.55, 3.18, 24.76], [-3.95, 3.83, 24.31], [-4.49, 5.53, 23.42], [-5.76, 1.64, 22.55], [-5.4, 4.45, 22.06], [-4.87, 2.7, 21.25], [-6.55, 3.14, 20.37], [-3.96, 3.7, 19.88], [-4.2, 5.45, 19.05], [-5.87, 1.82, 17.91], [-10.75, 2.99, 31.01], [-10.01, 1.52, 30.07], [-1.37, 4.44, 29.22], [-9.16, 2.54, 28.74], [-9.7, 4.25, 27.85], [-10.97, 0.37, 26.98], [-10.6, 3.17, 26.51], [-10.07, 1.46, 25.64], [-1.34, 4.47, 24.76], [-9.16, 2.54, 24.31], [-9.68, 4.27, 23.43], [-10.97, 0.36, 22.56], [-10.61, 3.18, 22.14], [-10.08, 1.46, 21.25], [-1.37, 4.51, 20.38], [-9.23, 2.52, 19.92], [-10.01, 4.3, 19.04], [-10.59, 0.7, 18.07], [-3.3, 2.13, 31.01], [-2.57, 0.66, 30.07], [-4.35, 1.0, 29.22], [-1.72, 1.68, 28.74], [-2.25, 3.39, 27.85], [-3.52, -0.49, 26.98], [-3.15, 2.31, 26.51], [-2.62, 0.6, 25.64], [-4.32, 1.03, 24.76], [-1.71, 1.68, 24.31], [-2.25, 3.39, 23.45], [-3.52, -0.49, 22.55], [-3.17, 2.3, 22.15], [-2.61, 0.62, 21.27], [-4.26, 1.02, 20.28], [-1.64, 1.71, 20.0], [-2.25, 3.39, 19.11], [-3.04, 1.84, 17.87], [-8.51, 0.85, 31.01], [-7.78, -0.63, 30.07], [-9.56, -0.29, 29.22], [-6.93, 0.39, 28.74], [-7.46, 2.1, 27.85], [-8.73, -1.78, 26.98], [-8.36, 1.02, 26.51], [-7.83, -0.69, 25.64], [-9.53, -0.26, 24.76], [-6.92, 0.39, 24.31], [-7.45, 2.1, 23.43], [-8.7, -1.76, 22.52], [-8.35, 1.02, 22.1], [-7.77, -0.67, 21.17], [-9.46, -0.21, 20.36], [-6.96, 0.42, 19.86], [-7.57, 2.08, 19.14], [-7.47, -0.81, 17.76]], "largest_force_eV_per_A": 0.072}, "notes_on_the_results": {"warnings": ["The joined cell has rearranged, moving an atom of O in RuO₂ by 2.4 Å, and another search could end elsewhere.", "The crystals have begun to react or mix, and the values include that. These atoms have lost at least half of their shortest bonds to their own crystal, and are bonded to the other: 1 Ru of RuO₂ (from O to Ti) and 4 O of RuO₂ (from Ru to Ti)."]}, "run_times": ["structure search with the learned potential PET-MAD and D3 (196 atoms): 465 s on 16 vCPUs (Intel Xeon).", "r²SCAN+rVV10 relaxation of a slab in our DFT code, 3 runs (88 to 196 atoms): 95 to 544 s each on 16 vCPUs (Intel Xeon).", "r²SCAN+rVV10 single point of a slab in our DFT code, 3 runs (88 to 196 atoms): 89 to 497 s each on 16 vCPUs (Intel Xeon)."]}